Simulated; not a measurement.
{"formula": "ZnGa4As4S", "space_group": "R3m", "property": "point defect", "of": {"defect": "F on S's site"}, "method": {"name": "HSE06 supercell at one k-point, with the atoms held where r²SCAN left them after a search in PBEsol, and corrected for its size", "program": "VASP 6.6.1, with our DFT code for the band gap and the permittivities, and pydefect 0.10.1 for the correction"}, "notes": ["Charges from +1 to −1 were calculated, in a supercell of 70 atoms whose images lie 10.5 Å apart. There, at one mean-value k-point, away from Γ, VASP relaxed 13 defect structures with PBEsol, and then, with r²SCAN, the best at each charge that the defect held. A relaxation stops, often at its first step in the second functional, once it is predicted to gain under 4 meV more in the first or 8 meV in the second, and that gain is counted. One that runs out of steps may have up to 50 meV left. The size correction (after Kumagai and Oba) uses a static permittivity of 12.3 to 12.8 by axis.", "Only the nearest neighbours are listed, so longer bonds may be left out."], "caution": "Some of these results are doubtful; see the notes after them.", "structure": {"cell": {"a": 3.977, "c": 48.6}, "sites": [["Zn", "3a", 0, 0, 0], ["Ga", "3a", 0, 0, 0.1994], ["Ga", "3a", 0, 0, 0.3978], ["Ga", "3a", 0, 0, 0.6003], ["Ga", "3a", 0, 0, 0.7985], ["As", "3a", 0, 0, 0.1486], ["As", "3a", 0, 0, 0.5496], ["As", "3a", 0, 0, 0.7477], ["As", "3a", 0, 0, 0.9505], ["S", "3a", 0, 0, 0.3501]], "relaxed_in": "r²SCAN", "starting_structure": "a calculated one, made by putting other elements into a structure from the Materials Project or the Crystallography Open Database and relaxing it with the learned potential PET-OMat"}, "values": {"host_band_gap_eV": 1.42, "stable_charges": null, "transition_levels": [{"charges": "+1/-1", "above_valence_band_eV": null, "below_conduction_band_eV": null}]}, "ground_state": {"method": "r²SCAN", "program": "our DFT code", "energy_above_hull_meV_per_atom": 22, "magnetic_order": "none"}, "notes_on_the_results": {"notes": ["VASP then ran HSE06 on three of the defect's structures and on the perfect cell, with the atoms held. Those are the states that were stable in r²SCAN or might become so, and the hybrid hasn't tested any other charge. The valence-band top is the perfect cell's highest level, moved by r²SCAN's step from its k-point to the true top, and the gap of 1.4 eV is HSE06's by our DFT code.", "As the Fermi level rises through the gap, the defect's charge seems to go from +1 to −1. (+1/−1) isn't settled: at a charge of 0, not every starting structure settled in the search for a distortion that traps its electron. Whatever that state's energy, the charges +1 and −1 cross 0.94 eV above the valence-band top and 0.48 eV below the conduction-band bottom, so the donor level is at least that deep. The charge of −1 may not be stable at all, since the state at a charge of 0 may lie lower.", "Counting from the valence-band top, the study from r²SCAN's energies, in the same gap, has (+1/−1) at 0.75 eV. Not all of that study's levels are settled.", "At a charge of +1, it has 1 Ga at 1.90 Å, where S had 1 Ga at 2.32 Å and 3 Zn at 2.44 Å (of which 3 Zn are now 2.68 to 3.44 Å away), and lies 0.5 Å off the site. At a charge of −1, it has 2 Zn at 2.12 Å and 1 Ga at 2.31 Å, where S had 1 Ga at 2.32 Å and 3 Zn at 2.44 Å (of which 1 Zn is now 3.26 Å away), and lies 1.1 Å off the site, and one Ga atom has moved 0.9 Å towards the defect's site.", "Not every starting structure settled in the search for a distortion that traps an electron at a charge of +1, so a lower state at a charge of 0 may have been missed.", "These further numbers aren't settled. By HSE06's own states, at +1, 0 and −1, (+1/0) lies 0.07 eV inside the conduction band.", "The remaining notes are on the crystal's structure and ground state.", "At its size, the gap in r²SCAN is typically 20 to 40% too narrow, by our tests, and can be under half the real one."], "on_the_method": {"known_error": "Twenty donors' levels were 0.13 eV from measured ones on average, but the eight deeper than 0.1 eV were 0.3 off and the worst 1.2."}}, "run_times": {"this_property": ["Our DFT code, r²SCAN single point (10 atoms, 49 k-points): 7 s on 4 vCPUs (Intel Xeon 6975P-C).", "Our DFT code, HSE06 single point with band energies (10 atoms, 100 k-points, bands at 2 k-points): 1.9 min on 16 vCPUs (AMD EPYC).", "Our DFT code, r²SCAN single point with band energies (10 atoms, 100 k-points, bands at 4 k-points): 11 s on 4 vCPUs (AMD EPYC).", "Our DFT code, r²SCAN DFPT Γ-point phonons, permittivity and Born charges with their ground state (10 atoms, 121 k-points, 484-point k-mesh for the density and further k-points of its own for the field's response): 3.0 min on 16 vCPUs (AMD EPYC).", "pydefect, finite-size charge corrections, 13 runs: 2 s each on 4 vCPUs, summing to 26 s.", "Its runs, timed or not, include those on the perfect crystal, and the semilocal search for the defect's structures."]}}